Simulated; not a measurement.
{"formula": "YPO4", "space_group": "P2_1/c", "property": "lattice thermal conductivity", "of": {"temperature_K": 300}, "method": {"name": "the phonons' Boltzmann equation with three-phonon, four-phonon and isotope scattering, and wave-like tunnelling between branches, on forces from r²SCAN", "program": "The DFT code, phono3py 4.13 and FourPhonon 1.3, with our own scripts for the force constants", "known_error": "In our test of r²SCAN near 300 K on 44 crystals that are bonded in three dimensions, it lay typically 13% above single crystals' measured values and 50% above polycrystals', and one in ten was off by a factor of 2."}, "notes": ["The crystal is taken as perfectly ordered, and any mixing of its elements on one kind of site, as in a solid solution, would usually lower the conductivity, and greatly if their masses differ widely.", "The conductivity is a mean over directions, for the perfect lattice as it is at 0 K, whether or not that survives to this temperature.", "The force constants were fitted to the forces in 70 randomly displaced supercells, with Born charges found by perturbation theory with r²SCAN.", "The strongest bonds set the cubic forces' share, which says little of a loosely held atom.", "The carriers' medians are weighted by the heat that each mode carries, and that of the free path needn't be the product of the other two. These medians follow whichever modes still carry the heat, so more scattering can raise them.", "Branches are counted from the lowest at each wavevector.", "The phonons' mesh has 245 wavevectors, and a listed mode's share of the heat is that of all its equivalent wavevectors together. The modes nearest Γ also stand for the longer waves that the mesh misses, so their shares, and those of the lowest frequencies, depend on the mesh.", "Tunnelling between branches is in the conductivity, and is left out of the shares of the heat and of the medians.", "The grains' walls are taken to scatter every phonon. The values by axis within one grain have the bulk crystal's tunnelling.", "An element's sites are numbered in the order in which the structure lists them.", "Wavevectors q are in the reciprocal axes of the conventional cell.", "The remaining notes are on the crystal's structure and ground state.", "The gap in r²SCAN is typically 20 to 30% too narrow, by our tests."], "structure": {"cell": {"a": 6.292, "b": 6.777, "c": 7.912, "beta": 126.18}, "sites": [["Y", "4e", 0.1887, 0.1522, 0.2816], ["P", "4e", 0.311, 0.6603, 0.1981], ["O", "4e", 0.1208, 0.6616, 0.6144], ["O", "4e", 0.1807, -0.0014, 0.7475], ["O", "4e", 0.3447, 0.5993, 0.028], ["O", "4e", 0.4054, 0.2085, 0.1178]], "relaxed_in": "r²SCAN", "starting_structure": "a calculated one from the Materials Cloud three-dimensional crystals database, as copied in the data set Massive Atomic Diversity"}, "values": {"conductivity_W_per_m_K": 3.7, "conductivity_by_axis_W_per_m_K": {"a": 3.9, "b": 3.8, "c": 3.7}, "principal_conductivities_W_per_m_K": [3.4, 3.8, 3.9], "isotopically_pure_conductivity_W_per_m_K": 3.7, "conductivity_in_100_nm_grains_W_per_m_K": 3.0, "conductivity_by_axis_within_one_100_nm_grain_W_per_m_K": {"a": 3.2, "b": 3.1, "c": 3.1}, "frequency_below_which_heat_is_carried_in_100_nm_grains_cm-1": {"50%": 85, "90%": 268}, "percent_of_heat_by_the_lowest_three_branches_in_100_nm_grains": 59, "lattice_thermal_diffusivity_mm2_per_s": 1.5, "isochoric_heat_capacity_MJ_per_m3_K": 2.42, "heat_carriers": {"median_free_path_nm": 16, "median_speed_km_per_s": 3.2, "median_lifetime_ps": 4.4, "percent_of_heat_capacity_that_carries_half_the_heat": 1.0}, "frequency_below_which_heat_is_carried_cm-1": {"50%": 77, "90%": 235}, "percent_of_heat_by_frequency_cm-1": {"0 to 50": 23, "50 to 100": 42, "100 to 150": 12, "150 to 200": 8, "200 to 250": 5, "250 to 300": 2, "300 to 350": 1, "350 to 400": 0, "400 to 450": 0, "over 450": 5}, "percent_of_heat_by_branch": {"1": 24, "2": 23, "3": 20, "4": 3, "5": 2, "6": 2, "7 to 72": 27}, "modes_that_carry_the_most_heat": [{"branch": 3, "at": "q = (1/7, 0, 0)", "equivalent_wavevectors": 2, "frequency_cm-1": 65, "speed_km_per_s": 6.4, "lifetime_ps": 10, "percent_of_heat": 3.1}, {"branch": 1, "at": "q = (0, 1/7, 0)", "equivalent_wavevectors": 2, "frequency_cm-1": 24, "speed_km_per_s": 3.4, "lifetime_ps": 51, "percent_of_heat": 3.1}, {"branch": 3, "at": "q = (1/7, 1/7, 0)", "equivalent_wavevectors": 4, "frequency_cm-1": 76, "speed_km_per_s": 5.5, "lifetime_ps": 7.4, "percent_of_heat": 2.7}, {"branch": 3, "at": "q = (1/7, 0, −1/5)", "equivalent_wavevectors": 2, "frequency_cm-1": 64, "speed_km_per_s": 6.6, "lifetime_ps": 8.1, "percent_of_heat": 2.5}, {"branch": 1, "at": "q = (0, 1/7, 1/5)", "equivalent_wavevectors": 4, "frequency_cm-1": 45, "speed_km_per_s": 3.4, "lifetime_ps": 18, "percent_of_heat": 2.5}, {"branch": 3, "at": "q = (1/7, 1/7, −1/5)", "equivalent_wavevectors": 4, "frequency_cm-1": 80, "speed_km_per_s": 6.3, "lifetime_ps": 5.3, "percent_of_heat": 2.5}, {"branch": 2, "at": "q = (1/7, 0, 0)", "equivalent_wavevectors": 2, "frequency_cm-1": 33, "speed_km_per_s": 3.5, "lifetime_ps": 26, "percent_of_heat": 2.4}, {"branch": 1, "at": "q = (0, 0, 1/5)", "equivalent_wavevectors": 2, "frequency_cm-1": 38, "speed_km_per_s": 3.4, "lifetime_ps": 26, "percent_of_heat": 2.2}], "heat_capacity_weighted_anharmonic_linewidth_percent_of_frequency": 1.8, "cubic_forces_at_classical_thermal_displacements_percent_of_harmonic": 13, "four_phonon_percent_of_heat_carrying_phonons_scattering": 10, "tunnelling_percent_of_conductivity": 11}, "measured": ["Measured on YPO4 (I41/amd): thermal conductivity 12.02 W/(m K) (polycrystal, 98% dense, 293 K, from thermal diffusivity and specific heat)."], "ground_state": {"method": "r²SCAN", "program": "dft", "energy_above_hull_meV_per_atom": 38, "magnetic_order": "none"}, "notes_on_the_results": {"notes": ["The direction of the lowest principal value lies 11° from the normal to a and b.", "The conductivity would be 10% higher without four-phonon scattering, and unchanged in the relaxation-time approximation.", "Our own correction for the longest sound waves, which phono3py's mesh samples poorly, gives 14% of the conductivity.", "Tunnelling isn't calculated again for the mean values without four-phonon scattering, with one isotope of each element and in grains, but is held at 0.43 W/(m K).", "By the fitted force constants, the lowest optical mode at Γ is 104 cm⁻¹, with 53% of its kinetic energy on Y and 43% on O (16% on O4 and 15% on O2); and the lowest mode of the waves that double the cell, at q = (0, 0, 1/2), is 71 cm⁻¹, moving the atoms mostly along a, with 58% of its kinetic energy on Y, 31% on O (12% on O2) and 11% on P.", "A separate calculation of its harmonic spectrum, by frozen waves, found no imaginary mode at its own wavevectors.", "The remaining notes are on the crystal's structure and ground state.", "The crystal lies 38 meV per atom above another structure of this formula, a measured one (COD 1530427) in space group I4_1/amd."]}, "run_times": {"this_property": ["Drawing of randomly displaced supercells: 3 s on 4 vCPUs (Intel Xeon).", "r²SCAN single point, 62 runs: from 11 s (96 atoms, 4 k-points) to 37 s (120 atoms, 4 k-points) on 16 vCPUs (AMD EPYC), summing to 17 min.", "r²SCAN single point, 12 runs: from 19 s (72 atoms, 4 k-points) to 32 s (96 atoms, 2 k-points) on 4 vCPUs (AMD EPYC), summing to 5.3 min.", "r²SCAN DFPT permittivity and Born charges with their ground state (24 atoms, 36 k-points, further k-points of its own for the field's response): 20 s on 16 vCPUs (AMD EPYC).", "phono3py and FourPhonon, phonon Boltzmann transport with three-phonon scattering and randomly sampled four-phonon processes, after a fit of force constants to given forces (24 atoms, 245 three-phonon q-points): 6.5 min on 16 vCPUs (Intel Xeon).", "Together these used 6.7 vCPU-hours."]}}